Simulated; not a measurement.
{"formula": "Sr2PtAg2", "space_group": "Cmcm", "property": "optical response and colour of a metal", "method": {"name": "r²SCAN", "program": "dft", "known_error": "In our tests on 21 metals, its reflectance near 633 nm missed the measured one by 4 percentage points in the median, but by 19 to 28 in copper, TiN and AuAl₂, and in an earlier test by 38 in VN."}, "notes": ["The spectrum is that of independent particles, without local fields or spin–orbit coupling. The free electrons' damping isn't calculated, but taken as 0.1 eV. The transitions between bands are smeared by 0.1 eV, and their lifetimes, which would smooth peaks and dips, are left out.", "A reflectance is a flat surface's at normal incidence, and the colour is that of its mirror reflection in daylight. They and ε are means over polarisations. The film is free-standing and has that mean ε, and the sunlight is AM1.5G. The sphere is far smaller than the wavelength, and a value for a range is a mean over photon energy.", "r²SCAN puts the filled d bands of Ag too high, so any transitions from them begin too low, in a true metal by some tenths of an eV.", "The lowest plasmon is taken as the first energy at which ε₁ rises through zero with an ε₂ under 2, or under 5 if that zero is sharp. The strongest peak of energy loss can lie far higher."], "structure": {"cell": {"a": 4.414, "b": 14.557, "c": 8.308}, "sites": [["Sr", "8f", 0, 0.1332, 0.0109], ["Pt", "4c", 0, 0.6978, 0.25], ["Ag", "4c", 0, 0.3145, 0.25], ["Ag", "4c", 0, 0.5072, 0.25]], "relaxed_in": "r²SCAN", "starting_structure": "a calculated one from the Alexandria database"}, "values": {"unscreened_plasma_energy_of_free_electrons_eV": 4.02, "least_unscreened_plasma_energy_over_polarisations_eV": 3.34, "polarisation_of_plasmon_and_onset": "along b", "lowest_plasmon_eV": 6.67, "interband_onset_eV": null, "reflectance_percent": {"450 nm": 42, "550 nm": 47, "633 nm": 49, "650 nm": 50}, "permittivity_at_633_nm": {"ε1": -3.7, "ε2": 9.3}, "interband_ε2": {"0.5 eV": 36, "0.75 eV": 27, "1 eV": 16, "1.25 eV": 14, "1.5 eV": 13, "2 eV": 8.7, "3 eV": 7.4, "5 eV": 3.5}, "plasmonic_quality_−ε1/ε2_at_633_nm": 0.4, "colour_CIELAB": {"L*": 74, "a*": 1, "b*": 5, "C*": 5}, "sunlight_absorbed_by_an_opaque_piece_percent": 47, "daylight_through_a_10_nm_film_percent": 46, "width_of_hyperbolic_range_eV": 0.0, "absorption_of_a_small_sphere_in_water_um2_per_um3": {"400 to 700 nm": 26, "700 to 1350 nm": 9.8}, "mean_interband_ε2_from_800_to_2500_nm": 21}, "ground_state": {"method": "r²SCAN", "program": "dft", "energy_above_hull_meV_per_atom": 47, "magnetic_order": "none"}, "notes_on_the_results": {"notes": ["The free electrons' plasma energy is 4.02 eV (3.5 along a, 5.0 along b and 3.3 along c). The plasmon is given for light polarised along b, where the crystal conducts best. With the transitions between bands, the lowest plasmon lies at 6.67 eV, where that polarisation's ε₁ rises through zero and ε₂, with the free electrons' part, is 1.9. By axis, the lowest plasmons are: none under 8 eV (a zero at 1.32 eV is too damped) along a, 6.67 eV along b and none under 8 eV (a zero at 1.57 eV is too damped) along c.", "For light polarised along b, the ε₂ of the transitions between bands is already over 1 at 0.3 eV, the lowest energy that is looked at, so no onset is given. A clear window, in which it stays under 1 just above the plasmon, is looked for only where the plasmon lies under 5 eV.", "At 633 nm, by axis, ε is −1.5 + 13i along a, −12 + 9.4i along b and 2.4 + 5.4i along c. Depending on the polarisation, it reflects 49% along a, 73% along b and 26% along c, a contrast of 47 points.", "The absorption of a small sphere of it in water has no strong, clear peak between 0.5 and 5 eV, but rises to 90 μm² per μm³ by 5 eV. The sphere's plasmon needs ε₁ near −3.5 and a small ε₂.", "From 1.33 eV to 3.93 eV, ε₁ is negative for one polarisation and positive for another, and that is the widest of several such stretches. But to count as hyperbolic it has to be larger in size than ε₂ in both, and no such range is 0.05 eV wide. Within that stretch it comes nearest at 2.16 eV, where ε is −1.5 + 11i along a, −8.3 + 6.9i along b and 4.7 + 6.1i along c."]}, "run_times": {"this_property": ["r²SCAN single point with independent-particle optics (10 atoms, 240 k-points, 60-point k-mesh for the optics, 182 bands, k·p interpolation between the k-points): 2.0 min on 4 vCPUs (AMD EPYC)."]}}